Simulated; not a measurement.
{"formula": "Zr2RuPtBi2", "space_group": "I-42d", "property": "phonon spectrum", "method": {"name": "harmonic phonons by finite displacements in r²SCAN", "program": "The DFT code for the forces and phonopy 4.13 for the interpolation, with our own scripts for the force constants and sums", "known_error": "In our tests of r²SCAN on insulators without moments, the highest optical frequency at Γ, without any longitudinal shift, was typically 1.3% from the measured one (91 crystals) and the entropy at 298 K 1.2% (62), with nine in ten within about 6 and 4%, but one soft polar mode was 30% too low."}, "notes": ["The force constants are from frozen waves at 4 distinct wavevectors, on a superlattice that is at least 12 Å across.", "The LO–TO splitting is from Born charges and ε∞ found by perturbation theory with r²SCAN.", "The optical frequencies at Γ are without the shift of the longitudinal modes.", "The sums over the modes are given whether or not the crystal survives to each temperature, and leave out anharmonicity and thermal expansion.", "An instability between the calculated wavevectors could be missed, as could a weak one to a uniform strain.", "The Debye temperature is that of a Debye spectrum with the same mean frequency, and can lie far from the usual one, which rests on the sound waves.", "The dispersion's lines are in the reciprocal axes of the conventional cell, and run from Γ up to the wave that doubles the primitive cell. A point with * is interpolated, which is least sure for the lowest branches, and can make a real mode imaginary. At ζ = 0 the longitudinal modes have their shift for that direction.", "Wavevectors q are in the reciprocal axes of the conventional cell.", "The vibrations are calculated without spin–orbit coupling, which can shift them with such heavy atoms."], "caution": "The crystal's structure or ground state is in some doubt; see the notes after the results.", "values": {"has_imaginary_modes": false, "highest_frequency_cm-1": 237, "optical_frequencies_at_gamma_cm-1": [78, 78, 79, 81, 87, 90, 95, 100, 100, 119, 120, 120, 123, 137, 137, 159, 160, 160, 166, 166, 181, 181, 183, 189, 190, 193, 193, 199, 200, 203, 203, 203, 204], "highest_longitudinal_frequency_at_gamma_cm-1": 230, "frequencies_at_zone_boundary_cm-1": {"q = (0, 0, 1)": [51, 51, 53, 53, 78, 78, 78, 78, 91, 91, 100, 100, 123, 123, 124, 124, 131, 131, 150, 150, 165, 165, 175, 175, 184, 184, 190, 190, 193, 193, 200, 200, 208, 208, 222, 222], "q = (1/2, 0, 1/2)": [56, 59, 63, 64, 78, 80, 87, 89, 97, 101, 103, 105, 121, 122, 125, 128, 136, 137, 149, 150, 162, 166, 170, 172, 175, 180, 181, 185, 191, 192, 195, 196, 203, 204, 214, 237], "q = (1/2, 1/2, 0)": [70, 70, 74, 74, 77, 77, 82, 82, 108, 108, 120, 120, 126, 126, 131, 131, 136, 136, 152, 152, 154, 154, 167, 167, 173, 173, 181, 181, 186, 186, 193, 193, 214, 214, 217, 217]}, "dispersion_cm-1": {"(ζ, 0, 0)": {"ζ = 0": [0, 0, 0, 78, 78, 79, 81, 87, 90, 95, 100, 100, 119, 120, 120, 123, 137, 139, 159, 160, 160, 166, 169, 181, 181, 183, 189, 190, 193, 193, 199, 200, 203, 203, 204, 230], "ζ = 1/2*": [50, 53, 73, 75, 75, 75, 81, 91, 95, 99, 108, 111, 120, 121, 125, 129, 136, 136, 148, 150, 159, 165, 169, 171, 178, 179, 182, 187, 189, 192, 194, 196, 203, 208, 217, 234], "ζ = 1": [51, 51, 53, 53, 78, 78, 78, 78, 91, 91, 100, 100, 123, 123, 124, 124, 131, 131, 150, 150, 165, 165, 175, 175, 184, 184, 190, 190, 193, 193, 200, 200, 208, 208, 222, 222]}, "(ζ, ζ, 0)": {"ζ = 0": [0, 0, 0, 78, 78, 79, 81, 87, 90, 95, 100, 100, 119, 120, 120, 123, 137, 139, 159, 160, 160, 166, 169, 181, 181, 183, 189, 190, 193, 193, 199, 200, 203, 203, 204, 230], "ζ = 1/4*": [39, 40, 72, 79, 81, 82, 82, 89, 90, 95, 105, 106, 121, 122, 126, 128, 134, 137, 156, 156, 161, 167, 170, 171, 174, 175, 183, 183, 186, 195, 197, 200, 205, 208, 212, 227], "ζ = 1/2": [70, 70, 74, 74, 77, 77, 82, 82, 108, 108, 120, 120, 126, 126, 131, 131, 136, 136, 152, 152, 154, 154, 167, 167, 173, 173, 181, 181, 186, 186, 193, 193, 214, 214, 217, 217]}, "(0, 0, ζ)": {"ζ = 0": [0, 0, 0, 78, 78, 81, 81, 87, 90, 95, 100, 100, 119, 120, 120, 125, 137, 137, 159, 160, 160, 166, 166, 181, 181, 183, 189, 193, 193, 199, 200, 203, 203, 203, 204, 221], "ζ = 1/2*": [28, 28, 56, 70, 70, 80, 80, 88, 88, 90, 91, 102, 119, 123, 123, 127, 133, 133, 154, 163, 163, 169, 172, 172, 181, 181, 189, 190, 192, 192, 201, 202, 206, 206, 216, 222], "ζ = 1": [51, 51, 53, 53, 78, 78, 78, 78, 91, 91, 100, 100, 123, 123, 124, 124, 131, 131, 150, 150, 165, 165, 175, 175, 184, 184, 190, 190, 193, 193, 200, 200, 208, 208, 222, 222]}}, "density_of_states": {"bin_width_cm-1": 20, "percent_of_modes": [0, 1, 3, 11, 11, 7, 16, 6, 14, 18, 9, 3]}, "mean_frequency_cm-1": 141, "mean_frequency_by_element_cm-1": {"Zr": 169, "Ru": 173, "Pt": 113, "Bi": 111}, "debye_temperature_of_the_mean_frequency_K": 270, "widest_gap_cm-1": 9, "branch_groups": [{"branches": 18, "range_cm-1": [0, 139], "kinetic_energy_percent": {"Bi": 54, "Pt": 30, "Zr": 11}}, {"branches": 18, "range_cm-1": [148, 237], "kinetic_energy_percent": {"Zr": 56, "Ru": 28, "Bi": 13}}], "zero_point_energy_meV_per_atom": 26.2, "vibrational_free_energy_meV_per_atom": {"50 K": 26, "100 K": 21, "200 K": -1, "298 K": -34, "600 K": -180, "1000 K": -433}, "vibrational_entropy_J_per_K_mol_atoms": {"50 K": 4.2, "100 K": 13.5, "200 K": 27.7, "298 K": 37.1, "600 K": 54.1, "1000 K": 66.8}, "isochoric_heat_capacity_J_per_K_mol_atoms": {"50 K": 8.7, "100 K": 17.7, "200 K": 22.7, "298 K": 23.9, "600 K": 24.7, "1000 K": 24.8}, "isochoric_specific_heat_at_298_K_J_per_g_K": 0.16, "mean_on_site_force_constant_N_per_m": {"Zr": 162, "Ru": 190, "Pt": 162, "Bi": 172}, "rms_displacement_along_one_axis_at_298_K_Å": {"Zr": 0.068, "Ru": 0.067, "Pt": 0.07, "Bi": 0.069}, "rms_displacement_along_one_axis_at_0_K_Å": {"Zr": 0.035, "Ru": 0.033, "Pt": 0.03, "Bi": 0.029}, "rms_displacement_by_axis_at_298_K_Å": {"Zr": {"c": 0.068, "perpendicular to c": 0.068}, "Ru": {"c": 0.066, "perpendicular to c": 0.067}, "Pt": {"c": 0.07, "perpendicular to c": 0.069}, "Bi": {"c": 0.069, "perpendicular to c": 0.069}}}, "structure": {"cell": {"a": 6.461, "c": 12.878}, "sites": [["Zr", "8d", 0.2462, 0.25, 0.125], ["Ru", "4a", 0, 0, 0], ["Pt", "4b", 0, 0, 0.5], ["Bi", "8d", 0.7591, 0.25, 0.125]], "relaxed_in": "r²SCAN", "starting_structure": "a calculated one from the Open Quantum Materials Database"}, "ground_state": {"method": "r²SCAN", "program": "dft", "energy_above_hull_meV_per_atom": 0, "magnetic_order": "none"}, "notes_on_the_results": {"notes": ["The zone's boundary is listed only where a wave doubles the cell. The softest mode there has 52% of its kinetic energy on Bi, 21% on Pt, 16% on Zr and 11% on Ru, and moves the atoms mostly perpendicular to c.", "The remaining notes are on the crystal's structure and ground state.", "Spin–orbit coupling narrows the gap in r²SCAN little, if at all. In our tests on such compounds of Pb, Bi or Po, that gap was typically 20 to 30% narrower than HSE06's, which may itself be too wide."]}, "run_times": {"this_property": ["r²SCAN single point (12 atoms, 256 k-points): 37 s on 4 vCPUs (AMD EPYC).", "r²SCAN single point, 47 runs: from 20 s (12 atoms, 256 k-points) to 1.7 min (24 atoms, 128 k-points) on 16 vCPUs (AMD EPYC), summing to 53 min.", "r²SCAN DFPT permittivity and Born charges with their ground state (12 atoms, 5×5×5 k-mesh, further k-points of its own for the field's response): 75 s on 16 vCPUs (AMD EPYC).", "phonopy, phonon spectrum and thermal properties from given force constants (12 atoms): 5 s on 4 vCPUs (Intel Xeon).", "phonopy, phonon density of states from given force constants (12 atoms): 3 s on 4 vCPUs (Intel Xeon).", "phonopy, phonon dispersion from given force constants (12 atoms): 1 s on 4 vCPUs (Intel Xeon).", "Together these used 14 vCPU-hours."]}}